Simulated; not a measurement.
{"property": "migration barrier of a dopant or an impurity", "host": "HfO2", "host_structure": "polar orthorhombic", "guest": "In", "defect": "interstitial In", "charge": 1, "unpaired_electrons": 0, "choice_of_charge": "A rough first look in r²SCAN tried the charges +3 and +1. This one was taken as the lowest of those over part of the gap. It needn't be the stable one at a given Fermi level.", "definition": "The highest point of the lowest path that was found on which the guest can travel without end in at least one direction, counted from the defect's lowest form (a form is a relaxed local minimum), at a fixed charge and spin. As for diffusion in equilibrium, the path needn't pass through that form, though a guest that starts there has to get out of it first. The guest may take a host atom's site while that atom stays beside it (within 3.3 Å for the lowest form, unless the path has a lower one, and about 4.7 Å on the way, or 0.3 Å more in the larger cell). It leaves out the energy to form the defect, and any trapping at others.", "method": "Plane-wave PAW DFT in our DFT code, on the host's r²SCAN lattice, with the supercell fixed and all atoms free. Forms were relaxed from many starts and joined by climbing-image elastic bands, in r²SCAN at 420 eV, in 96 sites with one mean-value k-point. The search then went on from its low forms and hops in 288 sites with the Γ point. In all it took 189 relaxations and 135 bands in r²SCAN. r²SCAN's barrier is from single points on the deciding structures, at 520 eV with one mean-value k-point. HSE06's adds to each of those the change from r²SCAN to HSE06 in the 96-site cell, where both relaxed the forms and the bands. HSE06 had no search of its own. The barrier has no spin polarisation. Single points at 420 eV, with the searches' k-points, then tested the lowest form and the highest saddle against r²SCAN's triplet and, if that lay under 2.5 eV above, against a start with opposite spins. Warnings about magnetism can come from those. A charged cell has a uniform background, and no correction, which would nearly cancel in a barrier. There is no zero-point, thermal, spin–orbit or added dispersion term.", "known_errors": "Against measured barriers of interstitials, r²SCAN missed 13 in covalent semiconductors, mostly silicon, by 0.11 eV on average (at worst 0.75 too low); 5 of H, Li and He in TiO₂, SnO₂ and In₂O₃ by 0.42 eV on average (at worst 1.15 too low); and 10 loosely measured ones, most in nitrides, by 0.43 eV on average (at worst 1.15 too low). HSE06 did about as well. None was of a halogen or in HfO₂, ZrO₂ or Al₂O₃, and a measured barrier can include trapping or be along a harder direction. The search can miss a lower form or path. A second one, with other random starts and twice the effort, moved 3 of 97 barriers by over 0.1 eV. VASP, on the same structures, came within 0.02 eV of 18 r²SCAN barriers of closed-shell defects in hosts with a gap, on average, and 0.11 at worst.", "migration_barrier_eV": {"r2SCAN": 1.31, "HSE06": 1.36}, "r2SCAN_barrier_is_for_travel": "along [0 0 1]", "directions": {"about": "These are r²SCAN's as relaxed, and those by extent count from form A. Directions and planes are in the conventional cell, and stand for their equivalents, which together may span more dimensions than one path does. All but the lowest had a lighter search, and so are upper bounds.", "r2SCAN_barriers_by_extent_of_travel_eV": {"along [0 0 1]": 1.31, "within the (0 1 0) plane": 1.57, "in all three dimensions": 2.03}}, "path": {"about": "Structures and energies here are r²SCAN's as relaxed, before the final single points, and energies count from form A. A letter stands for all of a form's copies by symmetry, and a hop may be taken either way. Up to five of the lowest forms are listed, with those on the path. Other atoms than those named may lie well off their sites.", "forms": {"A": {"r2SCAN_energy_eV": 0.0, "is": "In between the sites. Nearest to the guest are 5 O at 2.12 to 2.44 Å and 1 O at 2.64 Å."}, "B": {"r2SCAN_energy_eV": 0.0, "is": "In between the sites. Nearest to the guest are 5 O at 2.13 to 2.48 Å and 1 Hf at 2.64 Å."}, "C": {"r2SCAN_energy_eV": 0.24, "is": "In between the sites, with a displaced O atom 2.2 Å from it. Nearest to the guest are 6 O at 2.14 to 2.62 Å and 1 Hf at 2.61 Å."}, "D": {"r2SCAN_energy_eV": 0.32, "is": "In between the sites. Nearest to the guest are 5 O at 2.11 to 2.31 Å."}, "E": {"r2SCAN_energy_eV": 0.35, "is": "In 1.0 Å from a site of Hf, with a displaced Hf atom 2.6 Å from it. Nearest to the guest are 3 O at 2.04 to 2.27 Å and 1 O at 2.47 Å."}, "F": {"r2SCAN_energy_eV": 1.13, "is": "In between the sites. Nearest to the guest are 4 O at 2.04 to 2.26 Å and 1 Hf at 2.52 Å."}}, "hops": [{"hop": 1, "between": ["F", "A"], "largest_moves": "In by 1.0 Å, O by 1.0 Å and O by 0.9 Å", "r2SCAN_energies_along_it_eV": [1.13, 1.22, 1.28, 1.02, 0.53, 0.2, 0.12, 0.0]}, {"hop": 2, "between": ["B", "F"], "largest_moves": "In by 2.0 Å", "r2SCAN_energies_along_it_eV": [0.0, 0.25, 0.67, 1.16, 1.31, 1.21, 1.13], "is_the_highest": true}, {"hop": 3, "between": ["B", "A"], "largest_moves": "O by 1.0 Å and In by 0.6 Å", "r2SCAN_energies_along_it_eV": [0.0, 0.09, 0.15, 0.09, 0.0]}], "a_sequence_of_hops_that_repeats": [1, 2, 3], "at_the_highest_saddle": "Nearest to the guest are 4 O at 2.03 to 2.33 Å and 1 Hf at 2.50 Å."}, "r2SCAN_as_relaxed_by_sites_in_the_supercell_eV": {"96": 1.29, "288": 1.31, "96, for the larger cell's form and saddle": 1.22}, "structures": {"about": "The cells are the host's r²SCAN ones. The atoms are those within 4.5 Å of the guest, in Å from it, as r²SCAN relaxed them. The saddle needn't lie beside the lowest form.", "space_group": "Pca2_1 (29)", "conventional_cell_ang": [[5.246, 0.0, 0.0], [0.0, 5.03, 0.0], [0.0, 0.0, 5.059]], "supercell_ang": [[10.493, 0.0, 10.118], [10.493, 0.0, -10.118], [0.0, 15.091, -10.118]], "lowest_form": ["In 0.00 0.00 0.00", "O 0.85 1.21 -1.52", "O -1.01 -1.34 -1.36", "O -1.68 1.26 -0.61", "O -1.34 -1.49 1.20", "O -0.47 1.35 1.97", "O 1.59 -1.62 -1.34", "Hf 0.06 2.66 -0.12", "Hf 0.45 -0.46 2.61", "Hf 2.76 -0.53 0.10", "O 1.51 -2.02 1.30", "Hf -2.84 -0.46 -0.01", "Hf 0.02 -2.88 0.01", "Hf 0.39 -0.42 -2.86", "O 2.25 0.45 1.97", "O 3.41 1.23 -0.65", "O -3.18 0.55 1.80", "O 1.44 3.26 1.23", "O -0.69 1.16 -3.53", "Hf -2.26 2.25 2.49", "O 1.65 3.47 -1.31", "O -1.21 3.70 1.19", "O -1.09 3.72 -1.39", "O 2.12 0.53 -3.51", "O -1.02 -1.43 3.75", "Hf -2.29 2.26 -2.62", "O -1.73 -3.76 -0.77", "O -0.52 -3.81 1.78", "O -1.22 -1.46 -3.89", "Hf 2.82 2.15 -2.49", "O -3.70 -1.84 -1.31", "Hf -2.30 -2.80 2.52", "Hf -2.26 -2.80 -2.59", "O -3.94 -1.79 1.23"], "highest_saddle": ["In 0.00 0.00 0.00", "O -1.77 0.98 -0.14", "O -0.58 -1.79 -0.99", "O 0.30 -1.15 1.79", "O 1.13 1.95 0.56", "Hf 2.37 0.09 0.78", "Hf -1.46 -0.22 -2.26", "Hf -0.93 2.75 0.63", "O -0.49 1.61 2.47", "Hf -1.02 -2.81 0.76", "O -0.38 1.54 -2.65", "O -2.31 -1.46 1.68", "O -2.87 -1.12 -0.96", "O 2.80 -1.48 -0.66", "Hf -1.29 -0.14 3.09", "Hf 1.29 -2.51 -1.90", "O 0.28 -1.13 -3.26", "Hf 1.42 2.57 -2.04", "O 0.86 -3.50 -0.06", "O 2.31 0.81 2.70", "O 2.25 0.87 -2.73", "Hf -3.68 -0.10 0.56", "O 3.63 1.02 -0.35", "O 3.10 -1.48 1.91", "O -3.04 0.85 2.39", "O 0.15 3.89 -0.76", "Hf 1.33 2.56 2.98", "Hf 1.43 -2.46 3.09", "O -3.05 0.91 -2.86", "O -0.31 -3.55 2.51", "O -2.51 3.55 -0.72", "O -2.38 -1.61 -3.39", "O 0.14 -1.12 4.32", "O 0.24 4.08 1.83"]}, "warnings_in_any_run_including_those_set_aside": {"cutoff_below_recommended": "The cutoff of 420 eV is below the recommended 500 eV.", "changed_orbitals": "An atom's p, d or f electrons moved to other orbitals or atoms between two SCF runs.", "neb_end_point": "The first end point is at least 0.774 eV higher than another geometry on the same side of the energy maximum, so the barrier from this end point is underestimated.", "neb_electronic_states": "The barrier may be based on energies from two different electronic states.", "lost_moment": "An atom or the cell lost its initial magnetic moment."}, "run_times": ["a first look at one charge, with several r²SCAN relaxations side by side, in our DFT code (97 atoms): 452 s on 16 vCPUs (AMD EPYC).", "a stretch of the search, which is many r²SCAN relaxations and elastic bands, in our DFT code, 10 runs (97 to 289 atoms): 231 to 7,122 s each on 16 vCPUs (AMD EPYC).", "r²SCAN single point, in our DFT code, 2 runs (97 atoms): 31 to 39 s each on 16 vCPUs (AMD EPYC).", "r²SCAN single point, at the higher cutoff and on the finer mesh, in our DFT code, 3 runs (289 atoms): 184 to 231 s each on 16 vCPUs (AMD EPYC).", "relaxations in r²SCAN and then in HSE06, in our DFT code (97 atoms): 154 s on 16 vCPUs (AMD EPYC).", "elastic bands in r²SCAN and then in HSE06, with their ends' relaxations, in our DFT code, 2 runs (97 atoms): 1,004 to 1,454 s each on 16 vCPUs (AMD EPYC).", "HSE06 single point, in our DFT code (97 atoms): 118 s on 16 vCPUs (AMD EPYC).", "r²SCAN single points that test a closed shell against spin-polarised states, in our DFT code (289 atoms): 723 s on 16 vCPUs (AMD EPYC).", "r²SCAN and HSE06 single points that test a closed shell against spin-polarised states, in our DFT code, 2 runs (97 atoms): 430 to 619 s each on 16 vCPUs (AMD EPYC)."]}